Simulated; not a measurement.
{"formula": "BaSrO2", "space_group": "R-3m", "property": "point defect", "of": {"defect": "interstitial Ba"}, "method": {"name": "HSE06 supercell at one k-point, with the atoms held where r²SCAN left them after a search in PBEsol, and corrected for its size", "program": "VASP 6.6.1, with our DFT code for the band gap and the permittivities, and pydefect 0.10.1 for the correction", "known_error": "This sort of defect wasn't checked systematically, but donors' levels deeper than 0.1 eV were 0.3 eV from measured ones on average, and anion vacancies' 0.5 eV."}, "notes": ["Charges from +2 to −2 were calculated, in a supercell of 48 atoms whose images lie 10.0 Å apart. There, at one mean-value k-point, away from Γ, VASP relaxed eleven defect structures with PBEsol, and then, with r²SCAN, the best at each charge that the defect held. A relaxation stops, often at its first step in the second functional, once it is predicted to gain under 4 meV more in the first or 8 meV in the second, and that gain is counted. One that runs out of steps may have up to 50 meV left. The size correction (after Kumagai and Oba) uses a static permittivity of 28 to 29 by axis.", "Each charge's spin was chosen at a k-point that splits degenerate levels, and in PBEsol unless another came close there, so a higher one may be the true one. Only its likeliest places were calculated, so a lower one may have been missed. Only the nearest neighbours are listed, so longer bonds may be left out.", "The remaining notes are on the crystal's structure and ground state.", "The gap in r²SCAN is typically 20 to 30% too narrow, by our tests."], "caution": "Some of these results are doubtful; see the notes after them.", "values": {"host_band_gap_eV": 4.0, "stable_charges": null, "transition_levels": [{"charges": "+2/0", "above_valence_band_eV": null, "below_conduction_band_eV": null}]}, "structure": {"cell": {"a": 3.775, "c": 18.621}, "sites": [["Ba", "3a", 0, 0, 0], ["Sr", "3b", 0, 0, 0.5], ["O", "6c", 0, 0, 0.2448]], "relaxed_in": "r²SCAN", "starting_structure": "a calculated one from the Materials Project"}, "ground_state": {"method": "r²SCAN", "program": "our DFT code", "energy_above_hull_meV_per_atom": 23, "magnetic_order": "none"}, "notes_on_the_results": {"notes": ["VASP then ran HSE06 on two of the defect's structures and on the perfect cell, with the atoms held. Those are the states that were stable in r²SCAN or might become so, and the hybrid hasn't tested any other charge. The valence-band top is the perfect cell's highest level, moved by r²SCAN's step from its k-point to the true top, and the gap of 4.0 eV is HSE06's by our DFT code.", "As the Fermi level rises through the gap, the defect's charge seems to go from +2 to 0. (+2/0) isn't settled: at a charge of +1, the search for a trapped electron found only one that has at most a quarter of its orbital on any one atom, and whose depth this method can't give. Such a carrier can still be a small polaron that one atom shares with its neighbours. By r²SCAN or r²SCAN+rVV10, with the self-interaction taken out, most that we examined had over two thirds of their orbital on seven atoms. Whatever that state's energy, the charges +2 and 0 cross 3.77 eV above the valence-band top and 0.23 eV below the conduction-band bottom. The charge of 0 may not be stable at all, since the state at a charge of +1 may lie lower. No negative state was found to be stable in the gap.", "Counting from the valence-band top, the study from r²SCAN's energies, in the same gap, has (+2/0) unsettled at 3.86 eV. Not all of that study's levels are settled.", "At a charge of +2, it has 4 O at 2.42 Å and 2 Sr at 2.92 Å, and one Ba atom has moved 0.7 Å away from it. At a charge of 0, with two unpaired electrons and 51% of the atoms' spin on four Ba, it has 4 O at 2.46 Å, 3 Sr at 2.91 Å and 1 Ba at 2.96 Å.", "At a charge of 0 a carrier has a wide orbital, which in so small a cell gains up to 0.14 eV too much by exchange with itself, so it may be bound that much less.", "HSE06 often makes so wide a gap too narrow, by a few tenths of an eV or, in the widest, by over 2 eV, so levels may lie further from one edge or both than is given, and one just inside the true gap may be missed.", "The remaining notes are on the crystal's structure and ground state.", "Learned potentials relaxed some other structures of this formula and put them higher, and DFT didn't calculate them, so one may still be lower."]}, "run_times": {"this_property": ["Our DFT code, r²SCAN single point (4 atoms, 108 k-points): 3 s on 4 vCPUs (Intel Xeon 6975P-C).", "Our DFT code, HSE06 single point (4 atoms, 64 k-points): 4 s on 16 vCPUs (AMD EPYC).", "Our DFT code, r²SCAN single point with band energies (4 atoms, 256 k-points, bands at 4 k-points): 4 s on 4 vCPUs (AMD EPYC 9R45).", "Our DFT code, r²SCAN DFPT Γ-point phonons, permittivity and Born charges with their ground state (4 atoms, 108 k-points, further k-points of its own for the field's response): 30 s on 4 vCPUs (Intel Xeon Platinum 8259CL).", "pydefect, finite-size charge corrections, 19 runs: 1 to 3 s each on 4 vCPUs, summing to 40 s.", "Its runs, timed or not, include those on the perfect crystal, and the semilocal search for the defect's structures."]}}